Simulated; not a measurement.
{"formula": "PbAuCl3", "space_group": "P2_1/c", "property": "electric field gradients and quadrupole couplings", "method": {"name": "r²SCAN+rVV10", "program": "dft", "known_error": "These runs use's own PAW data, which differ from the ground state's."}, "notes": ["The gradients are for atoms at rest. Vzz is the tensor's principal value of largest size. A coupling is the size of eQVzz/h, for the isotope's tabulated quadrupole moment Q (Stone, IAEA, INDC(NDS)-0833, 2021). A site's number counts its element's sites in the structure's order.", "Spin–orbit coupling is left out, which can move the gradients at and beside Pb and Au. In our tests it moved some heavy elements' by next to nothing, and Bi's in Bi₂Se₃ by over half.", "We haven't compared a gradient at Pb with measurement, so the known error doesn't cover it.", "The remaining notes are on the crystal's structure and ground state.", "In our tests on compounds of Rh, Ir, Pd, Pt or Au with oxygen or a halogen, the gap in r²SCAN+rVV10 was typically 30 to 50% narrower than HSE06's, which may itself be too wide.", "With spin–orbit coupling a gap in r²SCAN+rVV10 is usually too narrow, so it needn't be nearer the real one than the gap without."], "caution": "Some of these results are doubtful; see the notes after them.", "structure": {"cell": {"a": 6.68, "b": 8.351, "c": 11.049, "beta": 124.58}, "sites": [["Pb", "4e", 0.1699, 0.0941, 0.2271], ["Au", "4e", 0.3534, 0.6289, 0.3621], ["Cl", "4e", 0.086, 0.172, 0.9438], ["Cl", "4e", 0.2768, 0.6491, 0.9529], ["Cl", "4e", 0.5818, 0.5763, 0.7504]], "relaxed_in": "r²SCAN+rVV10", "starting_structure": "a calculated one from the Alexandria database"}, "values": {"sites": {"Pb": {"Vzz_1e21_V_per_m2": -8.52, "asymmetry": 0.85}, "Au": {"Vzz_1e21_V_per_m2": -37.0, "asymmetry": 0.44, "Vzz_axis": "towards a neighbouring Cl", "isotope": "197Au", "quadrupole_coupling_size_MHz": 489, "highest_NQR_line_MHz": 252}, "Cl1": {"Vzz_1e21_V_per_m2": -6.45, "asymmetry": 0.36, "isotope": "35Cl", "quadrupole_coupling_size_MHz": 12.7, "highest_NQR_line_MHz": 6.5}, "Cl2": {"Vzz_1e21_V_per_m2": 16.1, "asymmetry": 0.19, "isotope": "35Cl", "quadrupole_coupling_size_MHz": 31.8, "highest_NQR_line_MHz": 16.0}, "Cl3": {"Vzz_1e21_V_per_m2": 16.1, "asymmetry": 0.82, "isotope": "35Cl", "quadrupole_coupling_size_MHz": 31.9, "highest_NQR_line_MHz": 17.6}}}, "ground_state": {"method": "r²SCAN+rVV10", "program": "dft", "energy_above_hull_meV_per_atom": 46, "magnetic_order": "none"}, "notes_on_the_results": {"notes": ["By Löwdin's projections in the DFT code, Au's d orbitals hold 9.66 electrons, and dxy + dx²−y² − (dxz + dyz)/2 − dz² is +0.24, with z along the axis of Vzz. These counts move charge from anions to cations, so they compare only between sites with like neighbours, and to about 0.03 electron. A positive imbalance makes Vzz more positive, but uneven p orbitals, which aren't counted, often outweigh it.", "The gradient at Au is less sure than the known error says. Those of linear gold(I) were 11 to 38% too small, and those of square-planar gold(III) up to 1.9 mm/s off, most of all where the measured one is near zero.", "Where the asymmetry is near 1, Vzz's sign and axis say little.", "The remaining notes are on the crystal's structure and ground state.", "The crystal's relaxation moved far from the starting structure."]}, "run_times": {"this_property": ["r²SCAN+rVV10 single point with electric field gradients (20 atoms, 72 k-points): 37 s on 4 vCPUs (Intel Xeon).", "r²SCAN+rVV10 single point (20 atoms, 72 k-points): 28 s on 16 vCPUs (Intel Xeon).", "Together these used 9.9 vCPU-minutes."]}}